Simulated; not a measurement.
{"material": "amorphous SiO₂/largely crystalline HfO₂ with an oxide layer of 75% Li and 25% Sc", "family": "dipole layers between amorphous silica and largely crystalline hafnia", "design": {"dopant": "Li", "codopant": "Sc", "share": 25}, "added_cations_1e14_per_cm2": {"Li": 5.44, "Sc": 1.81}, "method": "Learned potentials made this structure. NEP89 quenched the two films, and PET-MAD relaxed them, and then, with every mass set to 25 u, melted the middle of the stack at 5000 K, held it at 3200 K for 4.5 ps, cooled it to 1400 K in 9 ps and then to 100 K, and relaxed it. r²SCAN at 500 eV (PAW, Γ point, dipole correction) then relaxed it for up to 12 steps, towards 0.12 eV/Å. Atoms tagged 0 stayed where the potentials put them, and those tagged 2 moved as one body. The undoped stacks' and crystalline oxides' values were calculated beforehand in the DFT code, with the same PAW files. A threshold shift is the vacuum step of a blank, which is the same stack with a layer of HfO₂, less this stack's.", "check_against_measurements": "This method missed its check: for six elements, differences between mean shifts were 0.32 V off, where 0.25 was allowed and predicting no change gives 0.44. That supports a large change's direction, and not its size. The other quantities are unchecked. No measured shift was compared for Li. Measured with Sc alone, in other stacks: −0.05 V for a whole film of its oxide, with fixed charge taken out (Adachi et al., ECS Transactions 11(4), 157, 2007).", "limits": "There is no silicon channel, gate metal or fixed charge, and the layer was put at the interface by hand. The potentials have no explicit long-range electrostatics. PET-MAD's energies favour large dipoles more than r²SCAN's do, so it probably exaggerates differences between layers. The slab's free faces can set its gap. The melt's height is fixed by an assumed volume for each oxide, which the added thickness mostly repeats.", "note": "This is one small glass. Its step scatters from glass to glass by 0.6 to 1.2 V, depending on the layer, so only the mean of many is a prediction. A state's shares are as the DFT code divides it among the atoms, and another division would give other shares.", "zero_of_the_shifts": "The blank only adds HfO₂ to HfO₂, which should shift nothing, yet its vacuum step lies 0.26 ± 0.05 V from that of the stack with no layer, for an unknown cause. So the zero of these shifts is unsure by about that much, and those from the blank were mostly more negative than the measured ones.", "threshold_shift_of_all_cells_V": {"mean": -0.676, "standard_error": 0.066, "cells": 127, "mean_from_the_stack_with_no_layer": -0.414}, "r2SCAN": {"vacuum_step_hafnia_less_silica_eV": -0.664, "slab_gap_eV": 4.041, "highest_filled_state_shares": {"O": 0.94, "Si": 0.01, "Hf": 0.04, "Li": 0.01, "Sc": 0.0}, "lowest_empty_state_shares": {"O": 0.45, "Si": 0.0, "Hf": 0.54, "Li": 0.0, "Sc": 0.0}, "threshold_shift_V": -1.011, "largest_force_left_eV_per_angstrom": 0.066, "dopants": {"Li": {"effective_coordination_number": 3.03, "oxygen_bond_angstrom": 1.924, "share_of_its_oxygens_on_Si": 0.42, "share_of_its_oxygens_on_Hf": 0.74}, "Sc": {"effective_coordination_number": 5.19, "oxygen_bond_angstrom": 2.101, "share_of_its_oxygens_on_Si": 0.5, "share_of_its_oxygens_on_Hf": 0.5}}, "Si_O_Si_bridges": 42, "oxygens_on_one_Si": 12, "O_O_bonds": 0}, "structure_from_the_learned_potentials": {"cell_angstrom": [10.5, 10.5, 28.0], "elements": "O O O Si O O O Si Si Si O O O O Si O O O O O O O O O O Si Si O O O Si Si O Si O O Si O O O Si Si Si O Si O O Si O O O O O O O O Si O Si O O Si Si O Si O Si Si O Si O O O Hf O O Hf O O Hf O O O Hf O O Hf Hf Hf O O Hf Hf O O O Hf Hf O O O O O O O Hf O Hf Hf Hf O O O O O O O Hf O O Hf O O Hf O Hf O O O Hf Hf O Hf O O O O O O O O Hf Hf O O O Li O Li O Li O Sc Li Li Sc O Li", "tags": "10011101101011011000001010011010111000100000101001110010001011000011011122122111111212222111221121222212211112121222111122112111111121211222212111111111111111", "positions_angstrom": [[6.161, 7.27, 14.292], [8.244, 7.063, 5.226], [1.873, 1.411, 7.045], [3.438, 4.253, 12.204], [0.482, 6.795, 12.204], [2.224, 6.262, 10.233], [1.326, 9.439, 7.314], [7.189, 5.924, 10.928], [9.817, 2.764, 9.658], [7.905, 9.722, 8.521], [10.217, 3.804, 13.066], [9.821, 8.393, 6.504], [6.877, 9.166, 12.551], [2.345, 3.068, 12.527], [4.308, 3.884, 6.434], [3.028, 0.302, 12.168], [5.972, 2.752, 9.69], [9.495, 9.501, 8.851], [7.973, 9.884, 5.31], [5.726, 4.216, 5.711], [7.394, 2.097, 5.578], [3.8, 10.243, 7.539], [8.203, 8.532, 17.263], [7.485, 3.846, 7.627], [8.56, 6.336, 11.595], [7.238, 3.66, 6.014], [0.405, 1.994, 6.794], [0.453, 2.564, 10.782], [7.328, 5.847, 9.31], [1.698, 5.361, 7.781], [6.241, 8.76, 11.085], [2.68, 9.256, 8.162], [3.888, 4.025, 10.656], [3.214, 9.576, 11.192], [8.411, 2.227, 10.254], [7.784, 0.582, 7.64], [1.443, 4.853, 6.25], [3.001, 4.612, 5.74], [7.813, 4.643, 14.07], [8.394, 4.509, 5.236], [8.338, 4.94, 8.485], [3.43, 1.327, 7.434], [1.965, 6.646, 8.72], [0.536, 7.417, 8.777], [7.336, 8.321, 13.926], [4.382, 4.26, 8.038], [9.51, 4.356, 9.446], [0.031, 8.687, 7.907], [7.431, 8.528, 7.482], [2.446, 9.649, 9.733], [2.682, 8.238, 11.946], [4.794, 9.386, 10.875], [0.649, 3.451, 6.157], [0.347, 5.81, 5.447], [7.145, 9.477, 9.92], [4.195, 2.248, 6.347], [9.213, 5.822, 5.762], [9.158, 5.789, 7.389], [7.036, 2.815, 10.884], [9.852, 1.128, 5.914], [2.789, 5.667, 12.593], [0.706, 2.698, 12.408], [8.248, 0.815, 6.086], [3.086, 7.684, 8.101], [8.273, 8.459, 6.067], [10.147, 2.132, 8.19], [2.008, 6.796, 11.775], [4.489, 3.283, 9.351], [3.798, 1.894, 8.907], [8.42, 9.773, 16.269], [0.693, 1.376, 13.304], [6.109, 7.132, 11.093], [9.266, 1.062, 20.498], [5.343, 9.899, 21.199], [8.791, 7.708, 13.981], [4.069, 2.756, 22.397], [5.542, 6.22, 20.887], [2.143, 10.342, 15.159], [5.63, 9.508, 19.112], [6.29, 2.183, 16.748], [0.426, 2.53, 18.905], [9.597, 7.984, 20.123], [10.135, 5.208, 15.484], [2.962, 7.782, 22.143], [1.864, 6.496, 19.029], [1.174, 4.432, 20.704], [5.436, 2.686, 20.857], [7.896, 1.02, 22.035], [0.505, 6.428, 20.687], [7.824, 3.113, 17.874], [9.957, 9.897, 15.794], [4.217, 0.453, 18.354], [2.722, 4.435, 22.006], [3.523, 9.737, 22.592], [8.96, 3.812, 20.212], [7.396, 6.754, 19.825], [0.104, 2.63, 20.964], [1.324, 9.718, 16.872], [6.141, 8.168, 21.688], [6.991, 6.007, 22.384], [3.928, 4.339, 20.361], [6.456, 4.405, 20.48], [7.89, 0.588, 17.126], [8.856, 9.54, 21.997], [1.268, 8.377, 21.234], [1.487, 2.631, 16.968], [5.151, 0.538, 16.64], [3.449, 7.222, 18.003], [7.946, 4.96, 18.746], [8.117, 7.641, 21.558], [2.474, 2.757, 15.282], [9.265, 2.689, 22.516], [7.528, 2.217, 15.051], [1.591, 2.765, 22.569], [1.692, 6.191, 22.448], [1.246, 0.773, 21.028], [2.384, 1.028, 17.691], [0.526, 5.959, 17.094], [9.753, 5.719, 18.59], [7.161, 5.971, 17.19], [10.353, 9.87, 20.435], [3.996, 7.809, 20.485], [10.42, 10.311, 18.445], [6.284, 3.288, 13.806], [6.28, 0.076, 22.774], [5.69, 6.078, 15.834], [4.898, 1.572, 14.106], [1.337, 7.721, 16.691], [6.859, 4.389, 11.423], [6.6, 7.946, 18.251], [9.268, 1.645, 18.246], [7.316, 9.612, 14.999], [8.028, 4.333, 21.882], [5.325, 7.972, 16.752], [6.559, 0.958, 20.47], [5.127, 6.444, 18.819], [3.772, 6.029, 16.329], [6.79, 2.772, 22.365], [9.421, 6.065, 21.894], [3.946, 0.96, 20.521], [4.147, 6.048, 22.406], [2.928, 1.275, 13.948], [2.821, 1.156, 22.167], [5.214, 2.28, 18.558], [10.106, 2.249, 16.45], [6.772, 2.02, 12.242], [10.009, 6.868, 10.6], [1.824, 4.493, 17.399], [3.555, 4.265, 15.443], [3.061, 9.188, 17.981], [6.437, 0.527, 13.383], [4.602, 4.219, 13.287], [9.24, 3.416, 14.875], [2.466, 4.616, 19.178], [0.331, 10.269, 14.147], [9.486, 5.965, 13.375], [5.578, 3.915, 15.805], [5.339, 9.493, 15.664]]}, "structure_after_r2SCAN": {"cell_angstrom": [10.5, 10.5, 28.0], "elements": "O O O Si O O O Si Si Si O O O O Si O O O O O O O O O O Si Si O O O Si Si O Si O O Si O O O Si Si Si O Si O O Si O O O O O O O O Si O Si O O Si Si O Si O Si Si O Si O O O Hf O O Hf O O Hf O O O Hf O O Hf Hf Hf O O Hf Hf O O O Hf Hf O O O O O O O Hf O Hf Hf Hf O O O O O O O Hf O O Hf O O Hf O Hf O O O Hf Hf O Hf O O O O O O O O Hf Hf O O O Li O Li O Li O Sc Li Li Sc O Li", "tags": "10011101101011011000001010011010111000100000101001110010001011000011011122122111111212222111221121222212211112121222111122112111111121211222212111111111111111", "positions_angstrom": [[6.278, 7.27, 14.231], [8.244, 7.063, 5.226], [1.873, 1.411, 7.045], [3.504, 4.291, 12.191], [0.53, 6.77, 12.185], [2.256, 6.272, 10.226], [1.326, 9.439, 7.314], [7.209, 5.924, 10.917], [9.835, 2.768, 9.653], [7.905, 9.722, 8.521], [10.267, 3.836, 12.994], [9.821, 8.393, 6.504], [6.92, 9.167, 12.51], [2.387, 3.126, 12.482], [4.308, 3.884, 6.434], [3.054, 0.371, 12.091], [5.993, 2.743, 9.661], [9.495, 9.501, 8.851], [7.973, 9.884, 5.31], [5.726, 4.216, 5.711], [7.394, 2.097, 5.578], [3.8, 10.243, 7.539], [8.355, 8.532, 17.17], [7.485, 3.846, 7.627], [8.574, 6.354, 11.574], [7.238, 3.66, 6.014], [0.405, 1.994, 6.794], [0.498, 2.565, 10.744], [7.328, 5.857, 9.296], [1.698, 5.361, 7.781], [6.244, 8.745, 11.072], [2.68, 9.256, 8.162], [3.94, 4.053, 10.639], [3.224, 9.605, 11.17], [8.436, 2.21, 10.236], [7.784, 0.582, 7.64], [1.443, 4.853, 6.25], [3.001, 4.612, 5.74], [7.894, 4.655, 14.037], [8.394, 4.509, 5.236], [8.338, 4.94, 8.485], [3.43, 1.327, 7.434], [1.965, 6.646, 8.72], [0.536, 7.417, 8.777], [7.435, 8.334, 13.87], [4.382, 4.26, 8.038], [9.506, 4.356, 9.444], [0.031, 8.687, 7.907], [7.431, 8.528, 7.482], [2.443, 9.662, 9.721], [2.67, 8.286, 11.937], [4.798, 9.37, 10.86], [0.649, 3.451, 6.157], [0.347, 5.81, 5.447], [7.141, 9.468, 9.908], [4.195, 2.248, 6.347], [9.213, 5.822, 5.762], [9.158, 5.789, 7.389], [7.06, 2.801, 10.853], [9.852, 1.128, 5.914], [2.896, 5.725, 12.573], [0.765, 2.726, 12.365], [8.248, 0.815, 6.086], [3.086, 7.684, 8.101], [8.273, 8.459, 6.067], [10.147, 2.132, 8.19], [2.053, 6.816, 11.766], [4.507, 3.279, 9.344], [3.798, 1.894, 8.907], [8.557, 9.782, 16.185], [0.737, 1.422, 13.278], [6.11, 7.118, 11.084], [9.435, 1.062, 20.414], [5.511, 9.899, 21.115], [8.899, 7.745, 13.909], [4.237, 2.756, 22.313], [5.71, 6.219, 20.803], [2.26, 10.356, 15.074], [5.792, 9.502, 19.029], [6.427, 2.182, 16.704], [0.572, 2.536, 18.816], [9.767, 7.991, 20.033], [10.249, 5.206, 15.42], [3.131, 7.782, 22.059], [2.02, 6.495, 18.945], [1.343, 4.432, 20.62], [5.604, 2.686, 20.772], [8.065, 1.019, 21.951], [0.673, 6.428, 20.602], [7.975, 3.126, 17.794], [10.089, 9.915, 15.708], [4.353, 0.449, 18.282], [2.89, 4.435, 21.922], [3.692, 9.737, 22.508], [9.127, 3.822, 20.127], [7.567, 6.76, 19.735], [0.272, 2.63, 20.88], [1.462, 9.723, 16.797], [6.31, 8.168, 21.604], [7.159, 6.007, 22.3], [4.097, 4.339, 20.277], [6.625, 4.405, 20.396], [8.043, 0.593, 17.054], [9.025, 9.54, 21.913], [1.436, 8.377, 21.15], [1.601, 2.636, 16.903], [5.307, 0.53, 16.587], [3.616, 7.242, 17.954], [8.104, 4.976, 18.659], [8.286, 7.641, 21.474], [2.56, 2.791, 15.199], [9.433, 2.689, 22.432], [7.639, 2.215, 14.969], [1.76, 2.765, 22.485], [1.861, 6.191, 22.364], [1.415, 0.773, 20.944], [2.542, 1.051, 17.599], [0.693, 5.966, 17.001], [9.915, 5.71, 18.483], [7.306, 5.97, 17.107], [10.522, 9.869, 20.351], [4.164, 7.809, 20.401], [10.582, 10.322, 18.362], [6.37, 3.288, 13.763], [6.448, 0.076, 22.69], [5.818, 6.066, 15.774], [4.983, 1.557, 14.064], [1.481, 7.737, 16.611], [6.908, 4.375, 11.396], [6.758, 7.949, 18.164], [9.401, 1.652, 18.183], [7.43, 9.627, 14.936], [8.197, 4.333, 21.798], [5.473, 7.972, 16.682], [6.728, 0.958, 20.386], [5.303, 6.442, 18.735], [3.913, 6.035, 16.289], [6.958, 2.772, 22.281], [9.589, 6.065, 21.81], [4.114, 0.96, 20.437], [4.316, 6.047, 22.322], [3.019, 1.305, 13.903], [2.99, 1.156, 22.083], [5.369, 2.28, 18.496], [10.225, 2.252, 16.375], [6.802, 1.999, 12.2], [10.015, 6.973, 10.638], [1.979, 4.491, 17.31], [3.639, 4.289, 15.486], [3.196, 9.203, 17.909], [6.498, 0.518, 13.335], [4.681, 4.22, 13.255], [9.343, 3.399, 14.828], [2.624, 4.623, 19.1], [0.442, 10.294, 14.079], [9.532, 5.952, 13.362], [5.689, 3.895, 15.751], [5.467, 9.496, 15.609]]}, "run_times": ["melt and quench of 2 cells with the learned potential PET-MAD, 64 runs (158 atoms): 2,094 to 6,253 s each on 4 vCPUs (AMD EPYC, Intel Xeon).", "r²SCAN relaxation, 127 runs (158 atoms): 86 to 1,004 s each on 16 vCPUs (AMD EPYC, Intel Xeon).", "HSE06 single point, 4 runs (158 atoms): 359 to 595 s each on 16 vCPUs (AMD EPYC, Intel Xeon)."]}